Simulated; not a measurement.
{"formula": "Mg", "space_group": "P6_3/mmc", "property": "relaxed structure and ground state", "method": {"name": "optB88-vdW", "program": "VASP 6.6.1", "in_general": "The crystal is relaxed with density functional theory in VASP, a plane-wave PAW code, using optB88-vdW, a nonlocal van der Waals functional, with spin. DFT starts from a learned potential's guess (PET-MAD or PET-OMat) where that lies near the starting structure, and from the starting structure too where the guess goes far. A few collinear magnetic orders are tried wherever a moment survives, and the relaxation keeps the starting symmetry unless such an order lowers it. All this is at 0 K, for perfectly ordered crystals, without zero-point energy, spin–orbit coupling or a Hubbard U. VASP gives the energies, forces and stresses, and our own optimiser moves the atoms and the cell, with the stress corrected for the finite cutoff."}, "structure": {"cell": {"a": 3.173, "c": 5.223}, "sites": [["Mg", "2c", "1/3", "2/3", 0.25]], "relaxed_in": "optB88-vdW", "starting_structure": "a measured one from the Crystallography Open Database", "before_relaxation": {"space_group": "P6_3/mmc", "cell": {"a": 3.209, "c": 5.21}, "sites": [["Mg", "2c", "1/3", "2/3", 0.25]]}}, "values": {"volume_Å3_per_atom": 22.77, "density_g_per_cm3": 1.77, "formation_energy_eV_per_atom": 0.0, "band_gap_eV": 0.0, "magnetic_order": "none"}, "measured": ["Measured at 298 K: a = 3.209 Å and c = 5.210 Å (Straumanis, Journal of Applied Physics, 1949; COD 9012001). The relaxed volume is 2.0% smaller."], "notes_on_the_results": {"notes": ["Relaxed Mg: space group P6_3/mmc, 2 atoms in the primitive cell, 22.77 Å³ per atom, 1.77 g/cm³", "Neighbours: Mg has 12 Mg (6 at 3.17 and 6 at 3.19 Å) [anticuboctahedron].", "Formation energy: 0.000 eV per atom, from hcp Mg (space group P6_3/mmc).", "Magnetism: no moments survive from a start with parallel spins.", "Band gap (optB88-vdW): none, so it is a metal. The density of states at the Fermi level, averaged over about 0.1 eV, is 0.39 per eV per atom."]}, "run_times": {"this_calculation": ["VASP, optB88-vdW single point (2 atoms, 144 k-points, spin-polarised, light settings): 17 s on 16 vCPUs (AMD EPYC).", "The learned potential PET-OMat, finite-difference Hessian to precondition DFT's relaxation, 2 runs (2 atoms): 8 to 14 s each on 4 vCPUs (AMD EPYC).", "VASP, optB88-vdW relaxation, 2 runs (2 atoms, 3 steps): 36 s (1,176 k-points) and 59 s (3,179 k-points) on 16 vCPUs (AMD EPYC).", "VASP, optB88-vdW single point with band energies (2 atoms, 1,152 k-points, bands at 218 k-points): 27 s on 16 vCPUs (AMD EPYC).", "Together these used 39 vCPU-minutes."]}}